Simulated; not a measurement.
{"formula": "YOF", "space_group": "R-3m", "property": "a dopant's or impurity's charge states, levels and formation energy", "of": {"defect": "P on Y's site"}, "series": ["Guests on Y's site in YOF (R-3m)", "P on Y's site in different crystals"], "results": {"r²SCAN": {"method": {"name": "r²SCAN supercell at one k-point, searched from several starting structures in PBEsol, corrected for its size, and set against HSE06's band edges, with the energies of the states that are stable or nearly so from a larger supercell of 132 atoms", "program": "VASP 6.6.1 for the supercells and the alignment of the band edges, and our DFT code for the host's permittivities, gap in HSE06 and competing phases, with our own scripts for the search, the relaxations and the size correction", "known_error": "As it's run here, against 16 measured levels of s and p elements on a site (12 in Si or Ge), this method was 0.09 eV off on average, or 7% of the gap (34% at worst), where guessing mid-gap is 31% off. That passed our mark. It gave no value for 2 more. The tests of the method as it's run here weren't blind: the calculation, and our rules for which values count, were refined after results on those cases had been seen, though nothing was fitted to them. Formation energies were checked only for 8 interstitial 3d metals in Si, and were 0.43 eV (16%) from measured ones on average, and mostly too low.", "formation_energies": "They are VASP's, all lowered by 0.06 eV, which is our DFT code's difference from it on single points at a charge of +2, each with its own elements. That is because VASP's PAW files here are lighter."}, "values": {"host_band_gap_in_HSE06_eV": 6.64, "stable_charges": [2, 0, -2], "further_charges_may_be_stable": true, "transition_levels": [{"charges": "+2/0", "above_valence_band_eV": 4.06, "below_conduction_band_eV": 2.58}, {"charges": "0/-2", "above_valence_band_eV": 5.04, "below_conduction_band_eV": 1.6}], "formation_energy_with_fermi_level_at_valence_band_top_eV": {"+2": -4.88, "0": 3.24, "-1": 8.36, "-2": 13.32}, "formation_energy_with_fermi_level_in_mid_gap_eV": 1.76, "growth_for_these_energies": {"favours_the_defect": "most", "chemical_potentials_from_elements_at_0_K_eV": {"P": 0.0, "Y": -3.99}, "in_equilibrium_with": ["elemental P", "solid YPO₄ from the Materials Project", "solid Y₃O₂F₅ (structure by analogy)"]}, "capture_of_a_carrier": {"charge_before": -2, "captures": "hole", "zero_phonon_line_eV": 4.96, "relaxation_energy_eV": 1.28, "mean_phonon_energy_meV": 62, "huang_rhys_factor": 20.5, "classical_barrier_to_nonradiative_capture_eV": 2.66, "emission_peak_if_radiative_eV": 3.69, "emission_width_at_300_K_eV": 0.73}}, "bader_charges": {"method": "Bader's partition of r²SCAN's density in our DFT code, on VASP's structures and spins, in units of e. They are usually much smaller than formal charges.", "by_the_cell's_charge": {"+2": {"guest": 3.87, "atom_that_it_replaces": 2.29, "nearest_neighbours": [{"element": "O", "count": 4, "mean_charge": -1.57, "in_the_perfect_crystal": -1.44}]}, "0": {"guest": 2.31, "atom_that_it_replaces": 2.29, "nearest_neighbours": [{"element": "O", "count": 3, "mean_charge": -1.53, "in_the_perfect_crystal": -1.44}]}, "−2": {"guest": 0.88, "atom_that_it_replaces": 2.29, "nearest_neighbours": [{"element": "O", "count": 2, "mean_charge": -1.5, "in_the_perfect_crystal": -1.44}]}}}, "second_code": {"method": "Our DFT code repeated the stable states in r²SCAN as single points on VASP's structures and spins, with its own PAW files and its own energies of the elements. It then searched each for a lower electronic state, with the spin free and the atoms held. The structures, the band edges, any change in a larger supercell and any hydrogen-like estimate are taken from the first calculation, so those aren't checked.", "levels_above_valence_band": {"(+2/0)": {"VASP_eV": 4.06, "dft_eV": 4.07, "difference_as_percent_of_the_gap": 0.2}, "(0/−2)": {"VASP_eV": 5.04, "dft_eV": 5.03, "difference_as_percent_of_the_gap": -0.2}}, "formation_energy_from_the_elements_in_mid_gap": {"VASP_eV": 5.81, "dft_eV": 5.75, "difference_as_percent": -1.1}, "search_by_charge": {"+2": "It found no state more than 0.05 eV lower.", "0": "It found no state more than 0.05 eV lower.", "−2": "It found no state more than 0.05 eV lower."}}}, "HSE06": {"method": {"name": "HSE06 supercell at one k-point, with the atoms relaxed from where r²SCAN left them after a search in PBEsol, and corrected for its size, with r²SCAN's changes of energy in a larger supercell of 132 atoms", "program": "Our DFT code, after the semilocal runs in VASP 6.6.1, with our own scripts for the search, the relaxations and the size correction", "known_error": "As it's run here, against 18 measured levels of s and p elements on a site (13 in Si or Ge), this method was 0.08 eV off on average, or 9% of the gap (36% at worst), and mostly too high, where guessing mid-gap is 32% off. That passed our mark. The tests of the method as it's run here weren't blind: the calculation, and our rules for which values count, were refined after results on those cases had been seen, though nothing was fitted to them."}, "values": {"host_band_gap_eV": 6.64, "stable_charges": [2, 0, -2], "transition_levels": [{"charges": "+2/0", "above_valence_band_eV": 4.16, "below_conduction_band_eV": 2.48}, {"charges": "0/-2", "above_valence_band_eV": 5.12, "below_conduction_band_eV": 1.52}]}}, "DD-RSH-CAM": {"method": {"name": "DD-RSH-CAM supercell at one k-point, with the atoms relaxed from where r²SCAN left them after a search in PBEsol, and corrected for its size, with r²SCAN's changes of energy in a larger supercell of 132 atoms", "program": "Our DFT code, after the semilocal runs in VASP 6.6.1, with our own scripts for the search, the relaxations and the size correction", "known_error": "As it's run here, against 16 measured levels of s and p elements on a site (13 in Si or Ge), this method was 0.10 eV off on average, or 10% of the gap (42% at worst), and mostly too high, where guessing mid-gap is 31% off. That passed our mark. It gave no value for 2 more. The tests of the method as it's run here weren't blind: the calculation, and our rules for which values count, were refined after results on those cases had been seen, though nothing was fitted to them."}, "values": {"host_band_gap_eV": 8.52, "stable_charges": [2, 0, -2], "transition_levels": [{"charges": "+2/0", "above_valence_band_eV": 5.54, "below_conduction_band_eV": 2.99}, {"charges": "0/-2", "above_valence_band_eV": 6.46, "below_conduction_band_eV": 2.06}]}}}, "agreement": "The functionals r²SCAN, HSE06 and DD-RSH-CAM agree that this defect can turn positive (a donor level) or negative (an acceptor level), and that it is stable at a charge of +2, 0 and −2. A level counts here however deep it is, and needn't dope the crystal. Further charges may be stable in r²SCAN. Of the levels that can be compared, (+2/0) differs most: r²SCAN, HSE06 and DD-RSH-CAM put it 61%, 63% and 65% of the way up their gaps, and differ by 4% of the gap. These results aren't independent: the hybrids start from r²SCAN's structures and spins, or from each other's, and try no other charge, and r²SCAN takes HSE06's band edges.", "formation_energy_from_the_elements_in_mid_gap": {"about": "The guest comes from its element at 0 K, and any atom that it replaces returns to its own, so no compound limits their chemical potentials. The Fermi level is in the middle of HSE06's gap, and each method has its own lowest charge there. The elements have r²SCAN's structures and magnetic orders in each method, but for weak moments and moves worth under 0.05 eV, and any change that r²SCAN found in a larger supercell is added in each. Unless it's noted otherwise, the r²SCAN and rev-vdW-DF2 values are VASP's, shifted by our DFT code's difference from it on single points in r²SCAN. The HSE06 value comes from the same code and supercells as its levels, with no dispersion forces. The rev-vdW-DF2 value comes from single points in VASP on r²SCAN's structures and spins, at each charge within 0.5 eV of the lowest in r²SCAN. HSE06's and rev-vdW-DF2's formation energies haven't been checked against measurements. HSE06's value rests on elemental Y, and a hybrid is poorly suited to a metal with partly filled d bands.", "r²SCAN": {"program": "VASP, shifted towards our DFT code", "charge": 2, "energy_eV": 5.75}, "HSE06": {"program": "our DFT code", "charge": 2, "energy_eV": 5.15, "by_charge_with_fermi_level_at_valence_band_top_eV": {"+2": -1.49, "0": 6.84, "−2": 17.08}}, "rev-vdW-DF2": {"program": "VASP, shifted towards our DFT code", "charge": 2, "energy_eV": 6.09}, "agreement": {"on_the_sign": "they agree", "spread_eV": 0.94, "spread_as_percent_of_the_mean_size": 17}}, "explaining_quantities": {"about": "These are for the first supercell, and the charges that came out stable, except those whose energy is only an estimate. Each functional relaxes from the last one's structure, and stops once it's predicted to gain under 8 meV more (16 in r²SCAN, after its first step), so distances may be a few hundredths of an Å off its own minimum, or still the last one's. One k-point can split bonds that should be equal, by as much as 6% for a soft centre in a narrow gap, and so a splitting of that size doesn't show a real distortion. A guest's move off its site may be false too. Orbitals are Kohn–Sham ones at the supercell's one k-point, which misses the band edges, and count from that functional's own valence-band top with no correction for the cell's charge, so they aren't transition levels. The nearest atoms needn't all be bonded.", "host_band_edges_on_r²SCAN's_structure_with_the_mean_potentials_aligned": {"r²SCAN": {"valence_band_top_eV": 0.0, "conduction_band_bottom_eV": 5.5}, "HSE06": {"valence_band_top_eV": -0.74, "conduction_band_bottom_eV": 5.89}}, "host_static_permittivity_in_r²SCAN_principal_values": [11.8, 12.6, 12.6], "r²SCAN": {"moments_and_shares": "within VASP's atomic spheres", "nearest_atoms_of_the_replaced_atom_Å": {"O": [2.26, 2.26, 2.26, 2.27], "F": [2.42, 2.43, 2.43, 2.43]}, "by_charge": {"+2": {"nearest_atoms_Å": {"O": [1.53, 1.54, 1.54, 1.59], "Y": [3.11, 3.13, 3.15], "F": [3.23]}, "guest_off_its_site_Å": 0.86, "largest_move_of_a_host_atom_Å": 0.7, "the_cell's_moment_μB": 0, "highest_filled_orbital": {"eV": 0.0, "percent_on_the_guest": 0}, "lowest_empty_orbital": {"eV": 5.73, "percent_on_the_guest": 0}}, "0": {"nearest_atoms_Å": {"O": [1.66, 1.66, 1.69, 2.84], "F": [2.92, 3.0, 3.04, 3.11]}, "guest_off_its_site_Å": 0.57, "largest_move_of_a_host_atom_Å": 0.56, "the_cell's_moment_μB": 0, "highest_filled_orbital": {"eV": 1.72, "percent_on_the_guest": 38}, "lowest_empty_orbital": {"eV": 5.64, "percent_on_the_guest": 1}}, "-2": {"nearest_atoms_Å": {"O": [1.74, 1.76, 2.47], "F": [2.64], "Y": [2.91, 3.01, 3.09, 3.2]}, "guest_off_its_site_Å": 1.0, "largest_move_of_a_host_atom_Å": 0.5, "the_cell's_moment_μB": 0, "highest_filled_orbital": {"eV": 3.31, "percent_on_the_guest": 44}, "lowest_empty_orbital": {"eV": 5.74, "percent_on_the_guest": 1}}}}, "HSE06": {"moments_and_shares": "Hirshfeld's and Voronoi's, in our DFT code", "nearest_atoms_of_the_replaced_atom_Å": {"O": [2.26, 2.26, 2.26, 2.26], "F": [2.43, 2.43, 2.43, 2.43]}, "by_charge": {"+2": {"nearest_atoms_Å": {"O": [1.54, 1.54, 1.54, 1.6], "Y": [3.09, 3.11, 3.12], "F": [3.27]}, "guest_off_its_site_Å": 0.89, "largest_move_of_a_host_atom_Å": 0.7, "the_cell's_moment_μB": 0, "highest_filled_orbital": {"eV": -0.02, "percent_on_the_guest": 0}, "lowest_empty_orbital": {"eV": 6.88, "percent_on_the_guest": 0}}, "0": {"nearest_atoms_Å": {"O": [1.65, 1.65, 1.67, 2.87], "F": [2.93, 3.02, 3.07, 3.15]}, "guest_off_its_site_Å": 0.57, "largest_move_of_a_host_atom_Å": 0.57, "the_cell's_moment_μB": 0, "highest_filled_orbital": {"eV": 1.94, "percent_on_the_guest": 47}, "lowest_empty_orbital": {"eV": 6.8, "percent_on_the_guest": 1}}, "-2": {"nearest_atoms_Å": {"O": [1.73, 1.75, 2.49], "F": [2.64], "Y": [2.9, 3.0, 3.08, 3.19]}, "guest_off_its_site_Å": 1.0, "largest_move_of_a_host_atom_Å": 0.5, "the_cell's_moment_μB": 0, "highest_filled_orbital": {"eV": 3.59, "percent_on_the_guest": 53}, "lowest_empty_orbital": {"eV": 6.89, "percent_on_the_guest": 1}}}}, "DD-RSH-CAM": {"moments_and_shares": "Hirshfeld's and Voronoi's, in our DFT code", "nearest_atoms_of_the_replaced_atom_Å": {"O": [2.26, 2.26, 2.26, 2.26], "F": [2.43, 2.43, 2.43, 2.43]}, "by_charge": {"+2": {"nearest_atoms_Å": {"O": [1.52, 1.52, 1.52, 1.58], "Y": [3.08, 3.09, 3.1], "F": [3.31]}, "guest_off_its_site_Å": 0.93, "largest_move_of_a_host_atom_Å": 0.73, "the_cell's_moment_μB": 0, "highest_filled_orbital": {"eV": -0.05, "percent_on_the_guest": 0}, "lowest_empty_orbital": {"eV": 8.77, "percent_on_the_guest": 0}}, "0": {"nearest_atoms_Å": {"O": [1.61, 1.61, 1.64, 2.96], "F": [2.97, 3.11, 3.15], "Y": [3.14]}, "guest_off_its_site_Å": 0.63, "largest_move_of_a_host_atom_Å": 0.63, "the_cell's_moment_μB": 0, "highest_filled_orbital": {"eV": 2.42, "percent_on_the_guest": 51}, "lowest_empty_orbital": {"eV": 8.74, "percent_on_the_guest": 1}}, "-2": {"nearest_atoms_Å": {"O": [1.7, 1.73, 2.56], "F": [2.69], "Y": [2.9, 3.0, 3.1, 3.22]}, "guest_off_its_site_Å": 1.01, "largest_move_of_a_host_atom_Å": 0.53, "the_cell's_moment_μB": 0, "highest_filled_orbital": {"eV": 4.26, "percent_on_the_guest": 55}, "lowest_empty_orbital": {"eV": 8.79, "percent_on_the_guest": 1}}}}}, "structure": {"host": {"relaxed_in": "r²SCAN", "relaxed_by": "our DFT code", "cell": {"a": 3.796, "c": 18.899}, "sites": [["Y", "6c", 0, 0, 0.2415], ["O", "6c", 0, 0, 0.1213], ["F", "6c", 0, 0, 0.3695]], "starting_structure": "a measured one from the Crystallography Open Database"}, "defect_in_r²SCAN": {"supercell_vectors_Å": [[7.592, -6.575, 0.0], [-7.592, -2.192, 6.3], [-1.898, -7.671, -6.3]], "the_16_nearest_atoms_from_the_guest_by_charge_Å": {"+2": [["O", -0.01, -1.51, 0.28], ["O", 1.32, 0.72, 0.32], ["O", -1.3, 0.76, 0.35], ["O", -0.01, 0.04, -1.59], ["Y", 0.01, -2.29, -2.11], ["Y", 1.99, 1.12, -2.14], ["Y", -1.98, 1.12, -2.17], ["F", 0.03, 2.49, 2.05], ["F", -2.15, -1.32, 2.04], ["F", 2.2, -1.31, 2.06], ["F", -0.01, 0.01, 3.38], ["F", 1.88, -1.15, -3.02], ["F", -1.92, -1.12, -3.05], ["Y", -1.78, 3.28, 0.89], ["Y", -3.75, -0.11, 0.9], ["O", 1.9, 3.12, -1.29]], "0": [["O", -1.35, 0.94, -0.11], ["O", 1.38, 0.92, -0.1], ["O", 0.0, -0.35, -1.66], ["O", 0.02, -2.84, -0.14], ["F", 0.0, 2.34, 1.75], ["F", -2.1, -1.41, 1.62], ["F", 2.14, -1.4, 1.66], ["F", -0.03, -0.2, 3.1], ["Y", 1.91, 0.89, -2.38], ["Y", -1.92, 0.87, -2.41], ["Y", 0.01, -2.57, -2.28], ["Y", -1.84, 3.09, 0.53], ["Y", 1.82, 3.11, 0.53], ["F", 0.02, 1.83, -3.33], ["Y", -3.8, -0.32, 0.58], ["Y", 3.84, -0.29, 0.56]], "-2": [["O", 0.14, -0.8, -1.54], ["O", -1.75, 0.21, 0.0], ["O", 2.44, 0.4, -0.07], ["F", 0.18, 1.83, 1.89], ["Y", -1.74, 0.33, -2.32], ["Y", -1.62, 2.48, 0.55], ["Y", 2.14, 0.34, -2.2], ["Y", 2.0, 2.43, 0.55], ["F", -1.92, -2.0, 1.72], ["F", 0.18, -0.73, 3.18], ["O", 0.2, -3.3, -0.03], ["F", 2.3, -1.98, 1.7], ["O", -1.72, 2.48, -1.73], ["F", 0.21, 1.29, -3.29], ["O", 0.17, 3.68, -0.02], ["O", 2.08, 2.54, -1.72]]}}}, "notes": {"on all the methods": ["Charges from +2 to −2 were calculated, in a supercell of 66 atoms whose images lie 10.0 Å apart. There, at one mean-value k-point, away from Γ, VASP relaxed 74 defect structures with PBEsol, and then, with r²SCAN, the best at each charge that the defect held. A relaxation stops, often at its first step in the second functional, once it is predicted to gain under 4 meV more in the first or 8 meV in the second (16 after its first step), and that gain is counted. One that runs out of steps may have up to 50 meV left. The size correction (after Kumagai and Oba) uses a static permittivity of 11.8 to 12.6 by axis. Of the structures in PBEsol, 40 began from random distortions, at charges of +2, 0, −1 and −2. Where PBEsol left other forms near the best there, the lowest few were relaxed in r²SCAN too. Last, eight in PBEsol began from the best structure of a nearby charge. That stage found no clearly lower state that is counted.", "Only the nearest neighbours are listed, so longer bonds may be left out.", "Every value leaves out spin–orbit coupling, which in r²SCAN hardly changes the host's gap.", "The host was relaxed with its symmetry kept. On a coarser k-mesh that both codes took, VASP's gap with the supercell's PAW files differs from our DFT code's in HSE06 by −0.002 eV (+0.0%), and in DD-RSH-CAM by +0.013 eV (+0.2%).", "DD-RSH-CAM's share of exact exchange comes from the electronic permittivity in r²SCAN, and wasn't made self-consistent. Fitted to the screening in the random-phase approximation on r²SCAN's bands, its inverse range is 1.47 Å⁻¹.", "The search can still miss a lower structure. In 91 settled defects of a random sample, twelve further random starting structures at each charge that they held lowered the least energy at some Fermi level by over 0.1 eV in 11, in r²SCAN's first supercell. The median of those falls was 0.4 eV (17% of the gap), and the largest 1.9 eV. Counting unstable charges too, 27 of 424 states fell by over 0.1 eV. This record's values include no such further random structures.", "To scale any error here, 0.1 eV is 1.5% of this crystal's gap in HSE06. The tests and other runs of ours that the methods' notes cite mostly used earlier builds of the programs."], "on r²SCAN": ["Aligned by the mean electrostatic potential, HSE06's valence-band top lies 0.74 eV below r²SCAN's, and its conduction-band bottom 0.39 eV above r²SCAN's, whose gap is 5.50 eV with the supercell's settings. Unless it is said below, a deep level stays put while those edges move, so its depth changes by that edge's shift.", "With r²SCAN, VASP also relaxed the states that are stable or nearly so in a larger supercell, of 132 atoms whose images lie 12.8 Å apart, and corrected them likewise. That changed their energies by +0.31 eV at +2, +0.08 eV at +1, +0.06 eV at 0, +0.04 eV at −1 and +0.05 eV at −2. The results include those changes, while the structures and the relaxation that follows a capture are the first cell's. Any other charge takes the change of the nearest one that was repeated. Counting from the valence-band top, the first cell alone gave (+2/0) at 4.18 eV; (0/−2) at 5.05 eV. A still larger cell might move (+2/0) and the formation energy by up to as much again, either way.", "The level (+2/0) takes more than one electron at once (negative U), and there the charge +1 lies 1.09 eV higher. The level (0/−2) takes more than one electron at once, but there the charge −1 lies 0.08 eV higher, so near that a negative U isn't shown.", "At a charge of +2, it has 4 O at 1.53 to 1.59 Å, where Y had 4 O at 2.26 Å and 4 F at 2.43 Å (of which 4 F are now 3.23 to 3.38 Å away), and lies 0.9 Å off the site, and 3 O atoms have moved 0.7 Å towards the defect's site. At a charge of 0, it has 3 O at 1.66 to 1.69 Å, where Y had 4 O at 2.26 Å and 4 F at 2.43 Å (of which 1 O is now 2.84 Å away and 4 F are now 2.92 to 3.11 Å away), and lies 0.6 Å off the site. At a charge of −2, it has 2 O at 1.75 Å, where Y had 4 O at 2.26 Å and 4 F at 2.43 Å (of which 2 O are now 2.47 to 3.31 Å away and 4 F are now 2.64 to 3.48 Å away), and lies 1.0 Å off the site.", "At a charge of −2 the defect can capture a hole from the valence-band top, which frees 4.96 eV. The atoms then move, by 2.3 amu^½ Å in mass-weighted distance, and give 1.28 eV to phonons, so the emission peaks at 3.69 eV. Of that relaxation, 0.44 eV is the correction for the cell's size, mostly for the ions' polarisation beyond it. The motion and its forces are only those within the cell. By the forces that set off that motion, the phonons' mean energy is 62 meV, and so the Huang–Rhys factor is 21. That makes the band 0.66 eV wide at half its height in the cold, and 0.73 eV at 300 K. The two states' parabolas cross 2.7 eV up, which is the classical barrier to capture without light. Any error in HSE06's gap passes into these energies. This capture is at the level (−1/−2), 4.96 eV above the valence-band top and 1.68 eV below the conduction-band bottom. That isn't among the levels above, since the state at a charge of −1 misses being stable by 0.08 eV where it comes nearest. In that state, with one unpaired electron and 53% of the atoms' spin on one P, it has 2 O at 1.67 Å, where Y had 4 O at 2.26 Å and 4 F at 2.43 Å (of which 2 O are now 2.55 to 3.03 Å away and 4 F are now 2.68 to 3.30 Å away), and lies 0.8 Å off the site. Stiff modes rule the phonons' mean energy, so the Huang–Rhys factor is a lower bound. The hole is taken from its band's edge, though by this method it first traps itself in this crystal, by 0.97 eV, which would lower the zero-phonon line by as much. In our tests of an earlier version of this method in GaN, emission peaks were 0.15 to 0.9 eV too low, or 4 to 26% of its gap.", "With the Fermi level at the valence-band top, the formation energy is 0.26 eV at a charge of +1. By these runs that charge is never stable.", "F₂ and O₂ are taken as no richer than at 1000 K and 1 bar, and all else is at 0 K. With the Fermi level less than 2.44 eV above the valence-band top its energy is below zero, so it would form until it had pushed the Fermi level back.", "HSE06 often makes so wide a gap too narrow, by a few tenths of an eV or, in the widest, by over 2 eV, so levels may lie further from one edge or both than is given, and one just inside the true gap may be missed. The edges' error also passes into the formation energies of charged states, and of those with a shallow or localised carrier.", "The chemical potentials rest on energies at 0 K in r²SCAN, by our DFT code, of the elements, the host and any competing phases, each relaxed within its symmetry and searched for lower magnetic states in small cells. Those phases were picked from lists of known and predicted crystals by earlier calculations and learned potentials' estimates, so one may have been missed. Unmeasured cells that seem to be only the host with a little of the guest weren't counted.", "The potentials depend on a compound of which our lists have no measured structure. If it isn't really so stable, the defect would usually cost less."], "on HSE06": ["Our DFT code then relaxed the perfect cell and five of the defect's structures in HSE06, on the same lattice. The perfect cell's atoms moved by up to 0.01 Å, which gained 0.02 eV, and the defect's structures were given the same moves beforehand. The valence-band top and the gap of 6.64 eV are HSE06's by our DFT code for the crystal's own cell, whose atoms were relaxed likewise, but on a k-mesh and with its symmetry kept. That hardly changed the gap.", "At each structure's end our DFT code searched for a lower electronic state, with the net spin free. The atoms were held in that search, so it can miss a state that is lower only once they have moved. For the states that count it found none more than 0.03 eV lower.", "With r²SCAN, VASP also relaxed the states that are stable or nearly so in a larger supercell, of 132 atoms whose images lie 12.8 Å apart, and corrected them likewise. That changed their energies by +0.31 eV at +2, +0.08 eV at +1, +0.06 eV at 0, +0.04 eV at −1 and +0.05 eV at −2. HSE06 wasn't run in that cell, and its energies at those charges are given the same changes. A still larger cell might move a level by up to as much again, either way. Any other charge takes the change of the nearest one that was repeated.", "As the Fermi level rises through the gap, the defect's charge goes from +2 to 0, then −2. (+2/0) lies 4.16 eV above the valence-band top and 2.48 eV below the conduction-band bottom. It takes more than one electron at once (negative U), and there the charge +1 lies 1.31 eV higher. (0/−2) lies 5.12 eV above the valence-band top and 1.52 eV below the conduction-band bottom. It takes more than one electron at once (negative U), and there the charge −1 lies 0.20 eV higher.", "Counting from the valence-band top, the study from r²SCAN's energies, in the same gap, has (+2/0) at 4.06 eV; (0/−2) at 5.04 eV.", "At a charge of +2, it has 4 O at 1.54 to 1.60 Å, where Y had 4 O at 2.26 Å and 4 F at 2.43 Å (of which 4 F are now 3.27 to 3.47 Å away), and lies 0.9 Å off the site, and 3 O atoms have moved 0.7 Å towards the defect's site. At a charge of 0, it has 3 O at 1.65 to 1.67 Å, where Y had 4 O at 2.26 Å and 4 F at 2.43 Å (of which 1 O is now 2.87 Å away and 4 F are now 2.93 to 3.15 Å away), and lies 0.6 Å off the site. At a charge of −2, it has 2 O at 1.74 Å, where Y had 4 O at 2.26 Å and 4 F at 2.43 Å (of which 2 O are now 2.49 to 3.33 Å away and 4 F are now 2.64 to 3.49 Å away), and lies 1.0 Å off the site.", "The defect's own relaxation in HSE06 gained 0.03 eV at +2, 0.03 eV at +1, 0.02 eV at 0, 0.01 eV at −1 and 0.01 eV at −2.", "The following capture's numbers are only for information, and aren't settled, since one of its two states isn't counted as stable. At a charge of −2 the defect can capture a hole from the valence-band top, which frees 4.92 eV. The atoms then move, by 2.4 amu^½ Å in mass-weighted distance, and give 1.37 eV to phonons, so the emission peaks at 3.56 eV. Of that relaxation, 0.43 eV is the correction for the cell's size, mostly for the ions' polarisation beyond it. The motion and its forces are only those within the cell. By the forces that set off that motion, the phonons' mean energy is 65 meV, and so the Huang–Rhys factor is 21. That makes the band 0.70 eV wide at half its height in the cold, and 0.76 eV at 300 K. The two states' parabolas cross 2.3 eV up, which is the classical barrier to capture without light. Any error in HSE06's gap passes into these energies. This capture is at the level (−1/−2), 4.92 eV above the valence-band top and 1.72 eV below the conduction-band bottom. That isn't among the levels above, since the state at a charge of −1 misses being stable by 0.20 eV where it comes nearest. In that state, with one unpaired electron and 55% of the atoms' spin on one P, it has 2 O at 1.66 Å, where Y had 4 O at 2.26 Å and 4 F at 2.43 Å (of which 2 O are now 2.56 to 3.04 Å away and 4 F are now 2.68 to 3.31 Å away), and lies 0.8 Å off the site.", "HSE06 often makes so wide a gap too narrow, by a few tenths of an eV or, in the widest, by over 2 eV, so levels may lie further from one edge or both than is given, and one just inside the true gap may be missed."], "on DD-RSH-CAM": ["Our DFT code then relaxed the perfect cell and five of the defect's structures in DD-RSH-CAM, on the same lattice. The perfect cell's atoms moved by up to 0.01 Å, which gained 0.02 eV, and the defect's structures were given the same moves beforehand. The valence-band top and the gap of 8.52 eV are DD-RSH-CAM's by our DFT code for the crystal's own cell, whose atoms were relaxed likewise, but on a k-mesh and with its symmetry kept. That hardly changed the gap. DD-RSH-CAM's share of exact exchange falls from 100% at short range to 31% at long range, which is the inverse of the crystal's electronic permittivity, and is half way between at 0.3 Å.", "At each structure's end our DFT code searched for a lower electronic state, with the net spin free. The atoms were held in that search, so it can miss a state that is lower only once they have moved. For the states that count it found none more than 0.03 eV lower.", "With r²SCAN, VASP also relaxed the states that are stable or nearly so in a larger supercell, of 132 atoms whose images lie 12.8 Å apart, and corrected them likewise. That changed their energies by +0.31 eV at +2, +0.08 eV at +1, +0.06 eV at 0, +0.04 eV at −1 and +0.05 eV at −2. DD-RSH-CAM wasn't run in that cell, and its energies at those charges are given the same changes. A still larger cell might move a level by up to as much again, either way. Any other charge takes the change of the nearest one that was repeated.", "As the Fermi level rises through the gap, the defect's charge goes from +2 to 0, then −2. (+2/0) lies 5.54 eV above the valence-band top and 2.99 eV below the conduction-band bottom. It takes more than one electron at once (negative U), and there the charge +1 lies 1.43 eV higher. (0/−2) lies 6.46 eV above the valence-band top and 2.06 eV below the conduction-band bottom. It takes more than one electron at once (negative U), and there the charge −1 lies 0.21 eV higher.", "Counting from the valence-band top, the study from r²SCAN's energies, in HSE06's gap of 6.6 eV, has (+2/0) at 4.06 eV; (0/−2) at 5.04 eV. That puts (+2/0) 2.58 eV and (0/−2) 1.60 eV below HSE06's conduction-band bottom.", "At a charge of +2, it has 4 O at 1.52 to 1.58 Å, where Y had 4 O at 2.26 Å and 4 F at 2.43 Å (of which 4 F are now 3.31 to 3.56 Å away), and lies 0.9 Å off the site, and 3 O atoms have moved 0.7 Å towards the defect's site. At a charge of 0, it has 3 O at 1.61 to 1.64 Å, where Y had 4 O at 2.26 Å and 4 F at 2.43 Å (of which 1 O is now 2.96 Å away and 4 F are now 2.97 to 3.26 Å away), and lies 0.6 Å off the site. At a charge of −2, it has 2 O at 1.71 Å, where Y had 4 O at 2.26 Å and 4 F at 2.43 Å (of which 2 O are now 2.56 to 3.39 Å away and 4 F are now 2.69 to 3.57 Å away), and lies 1.0 Å off the site.", "The defect's own relaxation in DD-RSH-CAM gained 0.11 eV at +2, 0.18 eV at +1, 0.13 eV at 0, 0.09 eV at −1 and 0.08 eV at −2.", "The following capture's numbers are only for information, and aren't settled, since one of its two states isn't counted as stable. At a charge of −2 the defect can capture a hole from the valence-band top, which frees 6.25 eV. The atoms then move, by 2.4 amu^½ Å in mass-weighted distance, and give 1.38 eV to phonons, so the emission peaks at 4.87 eV. Of that relaxation, 0.45 eV is the correction for the cell's size, mostly for the ions' polarisation beyond it. The motion and its forces are only those within the cell. By the forces that set off that motion, the phonons' mean energy is 69 meV, and so the Huang–Rhys factor is 20. That makes the band 0.73 eV wide at half its height in the cold, and 0.78 eV at 300 K. The two states' parabolas cross 4.3 eV up, which is the classical barrier to capture without light. Any error in DD-RSH-CAM's gap passes into these energies. This capture is at the level (−1/−2), 6.25 eV above the valence-band top and 2.27 eV below the conduction-band bottom. That isn't among the levels above, since the state at a charge of −1 misses being stable by 0.21 eV where it comes nearest. In that state, with one unpaired electron and 56% of the atoms' spin on one P, it has 2 O at 1.63 Å, where Y had 4 O at 2.26 Å and 4 F at 2.43 Å (of which 2 O are now 2.65 to 3.11 Å away and 4 F are now 2.73 to 3.40 Å away), and lies 0.8 Å off the site.", "In our tests on oxides of Zn, Cd or main-group metals, DD-RSH-CAM's gap was usually wider than the measured one, in nine of them by 0.7 eV on average. So this gap may be too wide, and levels may lie nearer one edge or both than is given."]}, "run_times": ["HSE06 single point, with a search for lower states, in our DFT code, 2 runs (66 atoms): 251 to 304 s each on 8 vCPUs (AMD EPYC).", "HSE06 relaxation, with a search for lower states, in our DFT code, 6 runs (66 atoms): 174 to 882 s each on 8 vCPUs (AMD EPYC, Intel Xeon).", "HSE06 band edges of the host in our DFT code (6 atoms): 12 s on 16 vCPUs (AMD EPYC).", "HSE06 relaxation of the host's own cell in our DFT code (6 atoms): 43 s on 8 vCPUs (AMD EPYC).", "HSE06 band edges of the host in our DFT code (6 atoms): 22 s on 8 vCPUs (AMD EPYC).", "DD-RSH-CAM single point, with a search for lower states, in our DFT code, 2 runs (66 atoms): 415 to 478 s each on 8 vCPUs (AMD EPYC).", "DD-RSH-CAM relaxation, with a search for lower states, in our DFT code, 6 runs (66 atoms): 368 to 5,016 s each on 8 vCPUs (AMD EPYC, Intel Xeon).", "DD-RSH-CAM band edges of the host in our DFT code (6 atoms): 27 s on 16 vCPUs (AMD EPYC).", "DD-RSH-CAM relaxation of the host's own cell in our DFT code (6 atoms): 59 s on 8 vCPUs (AMD EPYC).", "DD-RSH-CAM band edges of the host in our DFT code (6 atoms): 104 s on 8 vCPUs (Intel Xeon).", "HSE06 single point of a reference in our DFT code, 2 runs (2 to 4 atoms): 20 to 32 s each on 8 vCPUs (AMD EPYC).", "r²SCAN single point, with a search for lower states, in our DFT code, 4 runs (66 atoms): 31 to 77 s each on 8 vCPUs (AMD EPYC, Intel Xeon).", "r²SCAN single point of a reference in our DFT code, 2 runs (2 to 4 atoms): 7 s each on 8 vCPUs (AMD EPYC, Intel Xeon)."]}